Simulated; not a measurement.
{"formula": "YZnGe", "space_group": "P6_3/mmc", "property": "orbital make-up of the electronic states", "method": {"name": "r²SCAN, with Löwdin's projections of the states", "program": "our DFT code", "known_error": "In our tests on 61 crystals, our DFT code and VASP agreed within 0.05 eV on a centre and 1 point on a share nine times in ten, but another choice of orbitals often changes a share by 10 to 60% of itself, and typically moves a centre by 0.1 eV, or by 0.3 for an early metal's d and 0.7 for a metal's p."}, "notes": ["Our DFT code projects the states on free atoms' orbitals, made orthogonal by Löwdin's method, and our own script averages over energy, so counts and shares are approximate.", "A shell's centre is the mean energy of the middle 80% of its filled states, over all its element's atoms, and its marks are the means around their 10% and 90% points. Its count includes its share of the bonds, so a formally empty shell has one too.", "In our tests against measurement (in arXiv:1505.05245 and arXiv:2007.11150), r²SCAN put the d states of Zn and Cd 1.6 to 3.2 eV too high.", "Energies are from the Fermi level, and states are counted down to −17 eV. A shell may have gaps between its marks, so its centre is a mean and needn't be a level. Weight in a distant band can pull a mark far out, and the centre too.", "Densities of states are of both spins, and are converged to about 5%, except beside narrow peaks and in dips. Those at the Fermi level are averaged over about 0.1 eV, so beside a steep edge they take in its tail.", "The rest of the states lies in shells that aren't named, such as most elements' outer s, or in no orbital, as between the atoms. Most metals' empty p shells aren't projected on, so their neighbours' counts and shares take in part of that weight.", "The d shell of Y is wide enough to take in part of the neighbours' states, so its weight in the filled states and at the Fermi level can be too high."], "caution": "The crystal's structure or ground state is in some doubt; see the notes after the results.", "values": {"filled_shells": {"Y 4d": {"electrons_per_atom": 2.3, "centre_eV": -2.58, "lower_mark_eV": -7.8, "upper_mark_eV": -0.6}, "Zn 3d": {"electrons_per_atom": 9.9, "centre_eV": -7.88, "lower_mark_eV": -8.1, "upper_mark_eV": -7.6}, "Ge 4s": {"electrons_per_atom": 1.4, "centre_eV": -9.16, "lower_mark_eV": -10.4, "upper_mark_eV": -5.0}, "Ge 4p": {"electrons_per_atom": 3.6, "centre_eV": -2.87, "lower_mark_eV": -6.0, "upper_mark_eV": -1.3}}, "states_at_the_fermi_level_per_eV_per_atom": 0.18, "mean_states_per_eV_per_atom_in_ranges_from_the_fermi_level": {"−1.5 to 0 eV": 0.34, "−0.3 to 0 eV": 0.16, "0 to 0.3 eV": 0.23, "0 to 1.5 eV": 0.28}, "shares_at_the_fermi_level_percent": {"Y 4d": 71, "Ge 4p": 15, "Zn 3d": 1, "Ge 4s": 1, "the rest": 12}, "states_at_the_fermi_level_per_eV_per_atom_of_its_element": {"Y 4d": 0.38, "Zn 3d": 0.008, "Ge 4s": 0.004, "Ge 4p": 0.08}}, "structure": {"cell": {"a": 4.189, "c": 15.889}, "sites": [["Y", "2a", 0, 0, 0], ["Y", "2b", 0, 0, 0.25], ["Zn", "4f", "1/3", "2/3", 0.1464], ["Ge", "4f", "1/3", "2/3", 0.6146]], "relaxed_in": "r²SCAN", "starting_structure": "a calculated one from the Materials Project"}, "ground_state": {"method": "r²SCAN", "program": "our DFT code", "energy_above_hull_meV_per_atom": 0, "magnetic_order": "none"}, "notes_on_the_results": {"notes": ["Within 1.5 eV of the Fermi level the density of states, per eV and atom and averaged over about 0.1 eV, is highest (0.55) at the lower end of that range. Within 1.5 eV of the Fermi level it is lowest (0.13) at +1.15 eV.", "The remaining notes are on the crystal's structure and ground state.", "Learned potentials relaxed some other structures of this formula and put them higher, and DFT didn't calculate them, so one may still be lower."]}, "run_times": {"this_property": ["Our DFT code, r²SCAN single point with density of states (12 atoms, 300 k-points, 1,620-point k-mesh for the density of states): 15 s on 16 vCPUs (AMD EPYC)."]}}